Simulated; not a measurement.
{"formula": "TbFeO3", "space_group": "Pnma", "property": "phonon spectrum", "method": {"name": "harmonic phonons by finite displacements in r²SCAN+U", "program": "Our DFT code for the forces and phonopy 4.13 for the interpolation, with our own scripts for the force constants and sums", "known_error": "In our tests of r²SCAN on magnetic insulators, mostly with a U, the highest optical frequency at Γ, without any longitudinal shift, was typically 1% from the measured one and at worst 35% (17 crystals), and the entropy, which lacks the spins' part, up to 22% too low (4)."}, "notes": ["The force constants are from frozen waves at 8 distinct wavevectors, on a superlattice that is at least 10 Å across.", "The LO–TO splitting is from Born charges and ε∞ found by perturbation theory in our DFT code with PBEsol+U, on the crystal as relaxed in PBEsol+U, with a U of 3.5 eV on Fe, so the longitudinal modes and the highest frequency are less sure than the rest.", "The sums over the modes are given whether or not the crystal survives to each temperature, and leave out anharmonicity, thermal expansion and the spins' part.", "The sums also lack the part of the 4f electrons that are held in the core.", "An instability between the calculated wavevectors could be missed, as could a weak one to a uniform strain.", "The Debye temperature is that of a Debye spectrum with the same mean frequency, and can lie far from the usual one, which rests on the sound waves.", "The dispersion's lines are in the reciprocal axes of the conventional cell, and run from Γ up to the wave that doubles the primitive cell. A point with * is interpolated, which is least sure for the lowest branches, and can make a real mode imaginary. At ζ = 0 the longitudinal modes have their shift for that direction.", "Wavevectors q are in the reciprocal axes of the conventional cell.", "Our tests of these vibrations against measurement had no crystal with a partly filled 4f shell in the core.", "The remaining notes are on the crystal's structure and ground state.", "Tb is calculated as trivalent, with its 4f electrons held in the core, so their moment and levels are left out. Its PAW file is pslibrary's, regenerated with an added f projector that was set by agreement with VASP.", "Tb's filled 4f level can really lie above the anions' bands, and narrow the gap greatly.", "In our tests on oxides, the gap in r²SCAN with a U missed measured ones by 0.5 eV on average, and was about as often too wide as too narrow.", "r²SCAN+U can choose the wrong magnetic order, or give one to a crystal that really has none."], "values": {"has_imaginary_modes": false, "highest_frequency_cm-1": 655, "optical_frequencies_at_gamma_cm-1": [83, 104, 111, 114, 115, 127, 139, 143, 162, 163, 165, 168, 177, 196, 203, 242, 245, 253, 257, 264, 270, 287, 298, 309, 310, 310, 316, 320, 332, 338, 344, 355, 355, 358, 360, 363, 406, 418, 420, 427, 429, 434, 468, 488, 491, 493, 497, 508, 525, 525, 532, 539, 541, 554, 607, 627, 653], "frequencies_at_zone_boundary_cm-1": {"q = (0, 1/2, 0)": [68, 68, 78, 78, 97, 97, 113, 113, 130, 130, 137, 137, 171, 171, 184, 184, 219, 219, 236, 236, 256, 256, 260, 260, 299, 299, 306, 306, 314, 314, 328, 328, 334, 334, 345, 345, 390, 390, 392, 392, 421, 421, 457, 457, 458, 458, 478, 478, 514, 514, 521, 521, 524, 524, 539, 539, 626, 626, 648, 648], "q = (1/2, 0, 1/2)": [72, 72, 78, 78, 99, 99, 107, 107, 112, 112, 163, 163, 166, 166, 189, 189, 202, 202, 254, 254, 254, 254, 256, 256, 264, 264, 298, 298, 329, 329, 332, 332, 333, 333, 387, 387, 395, 395, 411, 411, 421, 421, 426, 426, 430, 430, 477, 477, 517, 517, 532, 532, 533, 533, 561, 561, 611, 611, 632, 632], "q = (1/2, 1/2, 0)": [77, 77, 77, 77, 100, 100, 100, 100, 127, 127, 127, 127, 213, 213, 213, 213, 236, 236, 236, 236, 251, 251, 251, 251, 275, 275, 275, 275, 323, 323, 323, 323, 346, 346, 346, 346, 400, 400, 400, 400, 432, 432, 432, 432, 484, 484, 484, 484, 494, 494, 494, 494, 538, 538, 538, 538, 647, 647, 647, 647], "q = (1/2, 0, 0)": [80, 80, 87, 87, 103, 103, 108, 108, 125, 125, 130, 130, 165, 165, 225, 225, 229, 229, 231, 231, 246, 246, 260, 260, 275, 275, 291, 291, 323, 323, 323, 323, 344, 344, 364, 364, 371, 371, 414, 414, 432, 432, 442, 442, 461, 461, 470, 470, 508, 508, 526, 526, 531, 531, 547, 547, 634, 634, 641, 641], "q = (0, 0, 1/2)": [82, 82, 85, 85, 89, 89, 102, 102, 115, 115, 144, 144, 172, 172, 215, 215, 220, 220, 232, 232, 247, 247, 259, 259, 287, 287, 298, 298, 304, 304, 329, 329, 349, 349, 371, 371, 372, 372, 412, 412, 415, 415, 434, 434, 449, 449, 462, 462, 489, 489, 525, 525, 541, 541, 562, 562, 634, 634, 648, 648], "q = (0, 1/2, 1/2)": [83, 83, 87, 87, 100, 100, 102, 102, 107, 107, 122, 122, 210, 210, 212, 212, 230, 230, 234, 234, 245, 245, 246, 246, 280, 280, 301, 301, 305, 305, 318, 318, 344, 344, 364, 364, 393, 393, 408, 408, 414, 414, 424, 424, 460, 460, 479, 479, 491, 491, 494, 494, 536, 536, 568, 568, 645, 645, 650, 650], "q = (1/2, 1/2, 1/2)": [84, 84, 84, 84, 95, 95, 95, 95, 128, 128, 128, 128, 190, 190, 190, 190, 239, 239, 239, 239, 246, 246, 246, 246, 286, 286, 286, 286, 326, 326, 326, 326, 363, 363, 363, 363, 396, 396, 396, 396, 421, 421, 421, 421, 468, 468, 468, 468, 510, 510, 510, 510, 546, 546, 546, 546, 633, 633, 633, 633]}, "dispersion_cm-1": {"(ζ, 0, 0)": {"ζ = 0": [0, 0, 0, 83, 104, 111, 114, 115, 127, 139, 143, 162, 163, 165, 168, 177, 197, 203, 245, 253, 257, 261, 264, 270, 287, 298, 309, 310, 310, 320, 332, 338, 344, 355, 355, 358, 360, 363, 406, 408, 418, 420, 427, 429, 468, 488, 491, 493, 497, 499, 508, 525, 532, 539, 541, 554, 607, 622, 627, 653], "ζ = 1/4*": [47, 55, 83, 87, 97, 112, 116, 116, 117, 120, 135, 147, 165, 168, 194, 196, 198, 211, 248, 250, 253, 256, 271, 273, 282, 282, 290, 300, 310, 329, 330, 334, 341, 348, 362, 362, 363, 375, 390, 416, 426, 430, 432, 441, 457, 467, 485, 491, 492, 514, 521, 522, 531, 539, 543, 548, 619, 627, 632, 652], "ζ = 1/2": [80, 80, 87, 87, 103, 103, 108, 108, 125, 125, 130, 130, 165, 165, 225, 225, 229, 229, 231, 231, 246, 246, 260, 260, 275, 275, 291, 291, 323, 323, 323, 323, 344, 344, 364, 364, 371, 371, 414, 414, 432, 432, 442, 442, 461, 461, 470, 470, 508, 508, 526, 526, 531, 531, 547, 547, 634, 634, 641, 641]}, "(0, ζ, 0)": {"ζ = 0": [0, 0, 0, 83, 104, 111, 114, 115, 127, 139, 143, 163, 165, 167, 177, 189, 196, 203, 242, 245, 253, 257, 264, 287, 296, 298, 309, 310, 315, 316, 320, 332, 338, 344, 355, 358, 360, 363, 406, 418, 420, 427, 429, 434, 468, 472, 488, 491, 493, 500, 508, 525, 525, 539, 541, 554, 607, 620, 627, 653], "ζ = 1/4*": [37, 42, 63, 85, 101, 104, 107, 118, 127, 130, 141, 153, 169, 173, 175, 193, 200, 215, 236, 248, 251, 253, 261, 277, 298, 299, 299, 314, 315, 319, 326, 331, 333, 336, 351, 352, 372, 373, 402, 409, 420, 424, 435, 443, 470, 471, 483, 485, 499, 508, 513, 522, 523, 533, 539, 549, 616, 623, 636, 653], "ζ = 1/2": [68, 68, 78, 78, 97, 97, 113, 113, 130, 130, 137, 137, 171, 171, 184, 184, 219, 219, 236, 236, 256, 256, 260, 260, 299, 299, 306, 306, 314, 314, 328, 328, 334, 334, 345, 345, 390, 390, 392, 392, 421, 421, 457, 457, 458, 458, 478, 478, 514, 514, 521, 521, 524, 524, 539, 539, 626, 626, 648, 648]}, "(0, 0, ζ)": {"ζ = 0": [0, 0, 0, 83, 104, 111, 114, 116, 127, 139, 143, 162, 163, 165, 168, 192, 196, 203, 242, 245, 253, 264, 270, 277, 298, 309, 310, 310, 316, 320, 326, 333, 338, 344, 355, 358, 360, 363, 374, 418, 420, 427, 429, 434, 468, 488, 491, 493, 497, 502, 525, 525, 527, 532, 539, 541, 607, 620, 627, 653], "ζ = 1/4*": [48, 50, 90, 91, 92, 106, 109, 116, 116, 116, 126, 157, 163, 180, 185, 193, 210, 215, 233, 241, 245, 267, 275, 276, 284, 295, 302, 304, 305, 319, 329, 329, 332, 361, 364, 365, 365, 370, 380, 409, 422, 427, 431, 435, 453, 461, 473, 479, 487, 519, 519, 527, 530, 541, 542, 559, 626, 626, 631, 655], "ζ = 1/2": [82, 82, 85, 85, 89, 89, 102, 102, 115, 115, 144, 144, 172, 172, 215, 215, 220, 220, 232, 232, 247, 247, 259, 259, 287, 287, 298, 298, 304, 304, 329, 329, 349, 349, 371, 371, 372, 372, 412, 412, 415, 415, 434, 434, 449, 449, 462, 462, 489, 489, 525, 525, 541, 541, 562, 562, 634, 634, 648, 648]}}, "density_of_states": {"bin_width_cm-1": 40, "percent_of_modes": [0, 3, 12, 5, 5, 7, 10, 7, 9, 6, 8, 6, 7, 7, 1, 4, 2]}, "mean_frequency_cm-1": 328, "mean_frequency_by_element_cm-1": {"Tb": 132, "Fe": 260, "O": 417}, "debye_temperature_of_the_mean_frequency_K": 630, "widest_gap_cm-1": 39, "branch_groups": [{"branches": 56, "range_cm-1": [0, 568], "kinetic_energy_percent": {"O": 58, "Tb": 21, "Fe": 21}}, {"branches": 4, "range_cm-1": [607, 655], "kinetic_energy_percent": {"O": 95}}], "zero_point_energy_meV_per_atom": 61.1, "vibrational_free_energy_meV_per_atom": {"50 K": 61, "100 K": 59, "200 K": 50, "298 K": 33, "600 K": -57, "1000 K": -232}, "vibrational_entropy_J_per_K_mol_atoms": {"50 K": 1.3, "100 K": 4.9, "200 K": 13.2, "298 K": 20.3, "600 K": 35.7, "1000 K": 47.9}, "isochoric_heat_capacity_J_per_K_mol_atoms": {"50 K": 3.0, "100 K": 8.0, "200 K": 15.9, "298 K": 19.8, "600 K": 23.4, "1000 K": 24.4}, "isochoric_specific_heat_at_298_K_J_per_g_K": 0.377, "mean_on_site_force_constant_N_per_m": {"Tb": 221, "Fe": 255, "O": 180}, "rms_displacement_along_one_axis_at_298_K_Å": {"Tb": 0.067, "Fe": 0.062, "O": 0.075}, "rms_displacement_along_one_axis_at_0_K_Å": {"Tb": 0.031, "Fe": 0.037, "O": 0.054}, "rms_displacement_by_axis_at_298_K_Å": {"Tb": {"a": 0.062, "b": 0.07, "c": 0.069}, "Fe": {"a": 0.063, "b": 0.061, "c": 0.063}, "O": {"a": 0.073, "b": 0.077, "c": 0.075}}}, "structure": {"cell": {"a": 5.61, "b": 7.638, "c": 5.297}, "sites": [["Tb", "4c", 0.0681, 0.25, 0.4812], ["Fe", "4a", 0, 0, 0], ["O", "4c", 0.462, 0.25, 0.6096], ["O", "8d", 0.1967, 0.5566, 0.6942]], "relaxed_in": "r²SCAN+U (U = 2.5 eV on Fe)", "starting_structure": "a measured one from the Crystallography Open Database"}, "ground_state": {"method": "r²SCAN+U", "program": "our DFT code", "energy_above_hull_meV_per_atom": 0, "magnetic_order_without_4f_moments": "antiferromagnetic"}, "notes_on_the_results": {"notes": ["The optical frequencies at Γ are without the shift of the longitudinal modes, which takes none above the highest.", "The zone's boundary is listed only where a wave doubles the cell. The softest mode there has 70% of its kinetic energy on Tb, 16% on Fe and 14% on O, and moves the atoms mostly along c. Tb moves furthest.", "The forces are those of its calculated antiferromagnetic order at 0 K."]}, "run_times": {"this_property": ["Our DFT code, r²SCAN+U single point, 81 runs (spin-polarised): from 17 s (20 atoms, 64 k-points) to 68 s (40 atoms, 32 k-points) on 16 vCPUs, summing to 61 min.", "Our DFT code, PBEsol+U single point (20 atoms, 36 k-points, spin-polarised): 17 s on 4 vCPUs (AMD EPYC).", "Our DFT code, PBEsol+U single point (20 atoms, 180 k-points, spin-polarised): 24 s on 16 vCPUs (AMD EPYC).", "Our DFT code, PBEsol+U relaxation (20 atoms, 36 k-points, spin-polarised, 6 steps): 31 s on 16 vCPUs (AMD EPYC).", "Our DFT code, PBEsol+U single point with band energies, 2 runs (20 atoms, 180 k-points, spin-polarised): 22 s (bands at 5 k-points) and 40 s (bands at 102 k-points) on 16 vCPUs (AMD EPYC).", "Our DFT code, PBEsol+U DFPT permittivity and Born charges with their ground state (20 atoms, 72 k-points, 288-point k-mesh for the field's response in a reduced basis, spin-polarised): 4.1 min on 16 vCPUs (AMD EPYC).", "phonopy, phonon spectrum and thermal properties from given force constants (20 atoms): 4 s on 4 vCPUs (AMD EPYC).", "phonopy, phonon density of states from given force constants (20 atoms): 2 s on 4 vCPUs (AMD EPYC).", "phonopy, phonon dispersion from given force constants (20 atoms): 2 s on 4 vCPUs (AMD EPYC).", "Together these used 18 vCPU-hours."]}}